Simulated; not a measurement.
{"formula": "Zr2PtAuAl2", "space_group": "P-6m2", "property": "electric field gradients and quadrupole couplings", "method": {"name": "r²SCAN", "program": "dft", "known_error": "These runs use the DFT code's usual PAW data, as the ground state did."}, "notes": ["The gradients are for atoms at rest. Vzz is the tensor's principal value of largest size. A coupling is the size of eQVzz/h, for the isotope's tabulated quadrupole moment Q (Stone, IAEA, INDC(NDS)-0833, 2021). A site's number counts its element's sites in the structure's order.", "Spin–orbit coupling is left out, which can move the gradients at and beside Pt and Au. In our tests it moved some heavy elements' by next to nothing, and Bi's in Bi₂Se₃ by over half.", "At Zr, Pt, Al1 and Al2, a coarser mesh of k-points may change the gradient by up to a quarter, or by 0.04 × 10²¹ V/m² where it is small.", "We haven't compared a gradient at Pt with measurement, so the known error doesn't cover it.", "The gradients are those of the magnetic state, whose order, uneven filling of the orbitals or slight distortion can give a site a gradient or an asymmetry that the structure's symmetry forbids. Where it makes a site's atoms differ, the largest is given. An NQR line leaves out the hyperfine field of that order, which would split it.", "The remaining notes are on the crystal's structure and ground state.", "r²SCAN can give a metal moments that are too large, or that the real one lacks, and can choose the wrong order."], "caution": "The crystal's structure or ground state is in some doubt; see the notes after the results.", "values": {"sites": {"Zr": {"Vzz_1e21_V_per_m2": -8.38, "asymmetry": 0.0, "isotope": "91Zr", "quadrupole_coupling_size_MHz": 35.6, "highest_NQR_line_MHz": 10.7}, "Pt": {"Vzz_1e21_V_per_m2": 21.9, "asymmetry": 0.0}, "Au": {"Vzz_1e21_V_per_m2": 20.5, "asymmetry": 0.0, "Vzz_axis": "along c", "isotope": "197Au", "quadrupole_coupling_size_MHz": 271, "highest_NQR_line_MHz": 135}, "Al1": {"Vzz_1e21_V_per_m2": 3.95, "asymmetry": 0.0, "isotope": "27Al", "quadrupole_coupling_size_MHz": 14.0, "highest_NQR_line_MHz": 4.2}, "Al2": {"Vzz_1e21_V_per_m2": 5.06, "asymmetry": 0.0, "isotope": "27Al", "quadrupole_coupling_size_MHz": 17.9, "highest_NQR_line_MHz": 5.38}}}, "structure": {"cell": {"a": 4.435, "c": 6.334}, "sites": [["Zr", "2g", 0, 0, 0.2417], ["Pt", "1c", "1/3", "2/3", 0], ["Au", "1f", "2/3", "1/3", 0.5], ["Al", "1d", "1/3", "2/3", 0.5], ["Al", "1e", "2/3", "1/3", 0]], "relaxed_in": "r²SCAN", "starting_structure": "a calculated one from the Open Quantum Materials Database"}, "ground_state": {"method": "r²SCAN", "program": "dft", "energy_above_hull_meV_per_atom": 110, "magnetic_order": "ferromagnetic", "kind_of_order_is_decided_in_this_method": false}, "notes_on_the_results": {"notes": ["By Löwdin's projections in the DFT code, Au's d orbitals hold 9.50 electrons, and dxy + dx²−y² − (dxz + dyz)/2 − dz² is −0.06, with z along the axis of Vzz. These counts move charge from anions to cations, so they compare only between sites with like neighbours, and to about 0.03 electron. A positive imbalance makes Vzz more positive, but uneven p orbitals, which aren't counted, often outweigh it.", "The gradient at Pt is what is left of large parts that cancel.", "The gradient at Au is less sure than the known error says. Those of linear gold(I) were 11 to 38% too small, and those of square-planar gold(III) up to 1.9 mm/s off, most of all where the measured one is near zero.", "The remaining notes are on the crystal's structure and ground state.", "The magnetic order is undecided, since the lowest states are too close to rank with confidence."]}, "run_times": {"this_property": ["r²SCAN single point with electric field gradients (6 atoms, 4,693 k-points, spin-polarised): 4.1 min on 4 vCPUs (Intel Xeon).", "r²SCAN single point with electric field gradients on a coarser k-mesh as a check (6 atoms, 1,960 k-points, spin-polarised): 1.7 min on 4 vCPUs (Intel Xeon).", "r²SCAN single point (6 atoms, 1,152 k-points, spin-polarised): 78 s on 4 vCPUs (Intel Xeon).", "Together these used 29 vCPU-minutes."]}}